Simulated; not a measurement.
{"film": "amorphous In–Ga–Zn oxide (In:Ga:Zn = 1:1:2)", "defect": "one added H", "method": "Plane-wave PAW DFT in VASP 6.6.1, with the potentials In_d, Ga_d_GW, Zn, O and H, at 450 eV, in a periodic amorphous cell of about 72 metal atoms, made self-consistent at the one k-point (¼, ¼, ¼). Each run begins with a rough one in PBEsol, which in a charged cell gives a BRMIX warning, as it starts from neutral atoms. Every run is a single point at a structure that r²SCAN relaxed in our DFT code, in a cell that a learned potential had quenched. A defect's structure is a minimum from a search about one site. It needn't be the lowest there, nor its charge the stable one. The cell has one defect for about 100 O, and a uniform background cancels any charge. Its O are matched to the perfect film's by the least movement, which also names any vacant site, and a distance from the defect is from the nearest of that site and its H. r²SCAN and LAK are meta-GGAs, and HSE06 is a screened hybrid. A shift is a core electron's binding energy, as XPS sees it, less its element's mean in the perfect cell. An initial-state shift has no hole, and is that of the depth of r²SCAN's 1s level, for the metals too. A shift with the hole comes from the cost in total energy of taking an electron from one atom's O 1s, In 3d, Ga 2p or Zn 2p shell and out of the cell, while the valence electrons relax, without spin, and the atoms and the other core electrons are held. That cost less the 1s level's depth is set against its mean over eight O, or two atoms of that metal, drawn at random from the perfect cell, and the difference is added to the initial-state shift. A defect's cell is aligned with the perfect one on the levels of the half of the atoms that lie furthest from the defect. The atoms described are any hydroxyl's O, the nearest metal to any H on metal and, where electrons are trapped, the nearby metal or pair of metals whose spheres gain most s electrons in r²SCAN. Beside an H, those must also match the metals that hold the electrons in our DFT code. If that leaves no O or no metal, the most changed one is added, which is that within 4 Å whose 1s level the defect moves most, up or down. In, Ga and Zn count as bonded to O within 2.65, 2.35 and 2.5 Å, and to H within 2.45, 2.2 and 2.25, and H to O within 1.3.", "film's_making": "The film is modelled by 8 cubic, periodic and stoichiometric cells of 162 atoms, with no surface and no hydrogen of their own. A learned potential cooled each from a melt, at 30 K/ps from 1,900 to 700 K, at no pressure. Most compositions were cooled more slowly, but those like this one then tend to crystallise. r²SCAN relaxed the cells to zero pressure, though a cube keeps a shear stress of about 1 GPa, and aged them: it put a vacancy (neutral, and +2) or a proton at each O, or a hydride beside each metal atom, relaxed, undid that and relaxed again, and kept any form that was over 0.04 eV lower with no O–O or metal–metal bond. A wider search can still find lower ones. A sputtered or ALD film isn't made so, and its structure may differ.", "known_errors": "An initial-state shift can have the wrong sign beside a defect: in our first 450 or so defects, r²SCAN's hole added 0.4 to 1.0 eV at a hydroxyl, and took 0.3 to 1.0 eV from a metal with trapped electrons, 0.2 ± 0.1 from a hydride's metal and 0.1 ± 0.2 from an O beside a vacancy. Beside a charged defect that was alone, with no free carriers, the shifts would be roughly 0.2 eV higher for each positive charge and lower for each negative one, which can be 100% of them, and that isn't added. The few drawn atoms leave the zero of the shifts with a hole unsure by about 0.04 eV, or 8% of a shift of 0.5 eV. In five defects' cells, a cutoff of 600 eV or four k-points moved r²SCAN's shifts by at most 0.01 eV, or 2% of their mean size. Between gases, such shifts were within about 5% of those of PySCF with all electrons, though each metal had only two or three gases. No larger cell was tried, and no second code has repeated a film.", "lab_check": "Against hydroxyls' measured O 1s shifts in eight crystalline hydroxides and oxyhydroxides, r²SCAN's were 14% (0.16 eV) off on average, mostly too small, which passes our bar of 25%. LAK's and HSE06's were 12% off. In amorphous InGaZnO₄, ZnGa₂O₄ and ZnAl₂O₄, seven separations of O 1s from a metal's line, less the same in that metal's own oxide, were 92% (0.23 eV) off in r²SCAN, which misses that bar, though the sources themselves scatter by 0.1 to 0.3 eV. The shifts of metal–metal bonds in GaSe and InSe had the right sign and were 33% too small, but are too few for a test. No shift at a vacancy or a hydride was checked.", "series": "XPS shifts: added H atoms in amorphous In–Ga–Zn oxide (In:Ga:Zn = 1:1:2)", "cell": {"name": "cell 2, site 126", "atoms_with_no_defect": "In18 Ga18 Zn36 O90", "side_Å": 12.79, "film's_density_g/cm³": 5.67}, "charge": "−1", "hydrogen_is": "H on metal", "atoms_within_4_Å_of_the_defect_or_described_below,_by_their_numbers_in_this_cell,_xyz_in_Å": "H 162: 0.00 0.00 0.00; Zn 58: -0.54 -1.31 -0.89; In 11: 0.57 -0.01 1.80; Zn 43: 2.46 -0.72 -0.71; O 116: 2.46 -0.30 1.10; O 138: -2.08 -1.77 0.10; O 77: 1.07 -1.79 -1.79; O 150: -0.02 2.61 -0.93; Ga 28: -0.84 2.65 0.71; O 91: 0.12 2.01 2.14; O 113: -1.44 -0.23 2.66; O 101: -2.43 1.71 0.58; O 129: 2.44 0.91 -1.82; O 126: -1.80 -1.22 -2.41; Zn 56: 1.90 2.67 -1.04; In 15: -3.13 -0.41 1.42; O 145: -0.59 1.35 -3.52; In 0: 1.50 0.22 -3.50; O 140: 0.99 -1.10 3.58; Ga 35: -0.93 2.87 -2.48", "about_this_form": ["This form came from a search for H on metal, which usually isn't the lowest at this charge: in r²SCAN a hydroxyl beside a metal–metal bond is often lower.", "The film doesn't go back once this defect is undone, so its changes include a lasting rearrangement."], "atoms": [{"line": "O 1s of atom 113", "is": "the most changed O within 4 Å", "neighbours_(and_how_many_O_each_metal_has)": "Zn at 1.95 Å (4 O), Zn at 2.02 Å (4 O), In at 2.10 Å (6 O), In at 2.19 Å (4 O)", "from_the_defect_Å": 3.03, "in_the_perfect_film": "Zn at 1.91 Å (4 O), Zn at 2.03 Å (4 O), In at 2.09 Å (6 O), In at 2.27 Å (5 O)", "moved_from_there_Å": 0.41, "initial-state_shift_in_r²SCAN_eV": -0.21, "of_which_the_change_from_the_perfect_film_eV": 0.45, "shift_with_the_hole_eV": {"r²SCAN": -0.32, "LAK": -0.34, "HSE06": -0.35}}, {"line": "Zn 2p of atom 58", "is": "the nearest metal to an H on metal", "neighbours": "O at 1.89, 1.91 and 1.98 Å; H at 1.67 Å; nearest metal Zn at 3.06 Å", "from_the_defect_Å": 1.67, "in_the_perfect_film": "O at 1.88, 1.89, 1.97 and 2.14 Å; nearest metal In at 3.04 Å", "moved_from_there_Å": 0.7, "initial-state_shift_in_r²SCAN_eV": 0.33, "of_which_the_change_from_the_perfect_film_eV": 0.25, "shift_with_the_hole_eV": {"r²SCAN": -0.04, "LAK": -0.1, "HSE06": -0.04}}], "other_atoms_within_4_Å": {"columns": "the atom (and its neighbours), its distance from the defect in Å, its initial-state shift in r²SCAN, and the change in that from the perfect film, in eV", "rows": ["In 11 (4 O and 1 H, was 5 O) 1.88 -0.07 0.15", "Zn 43 (4 O) 2.66 -0.07 -0.11", "O 116 (In2Zn) 2.71 -0.54 -0.13", "O 138 (In3Zn) 2.73 -0.49 -0.28", "O 77 (GaZn2, was InGaZn2) 2.75 0.09 -0.17", "O 150 (Ga2Zn) 2.77 0.40 0.02", "Ga 28 (4 O) 2.87 0.07 0.18", "O 91 (InGaZn) 2.94 -0.28 0.14", "O 101 (InGaZn2) 3.03 0.30 0.03", "O 129 (InZn3) 3.17 0.01 0.03", "O 126 (In3Zn) 3.25 -0.04 -0.29", "Zn 56 (4 O) 3.43 -0.28 0.02", "In 15 (6 O) 3.46 -0.18 0.10", "O 145 (In3Ga) 3.81 0.63 -0.08", "In 0 (5 O, was 6 O) 3.81 0.03 0.06", "O 140 (InGaZn2) 3.87 -0.16 0.09", "Ga 35 (4 O) 3.90 0.38 0.04"]}, "initial-state_shifts_in_r²SCAN_of_the_cell's_90_O": {"mean_change_from_the_perfect_film_of_the_11_within_4_Å_eV": -0.02, "greatest_eV": {"here": 0.82, "at_the_same_sites_in_the_perfect_film": 0.83}, "number_over_+0.8_eV": {"here": 2, "at_the_same_sites_in_the_perfect_film": 2}}, "rough_addition_to_the_shifts_beside_the_defect_if_it_were_alone,_with_no_background_or_free_carriers,_as_a_point_charge_in_the_film's_calculated_static_permittivity_eV": -0.23, "mean_seconds_for_one_hole_on_16_vCPUs,_with_the_last_two_starting_from_r²SCAN's_orbitals": {"the start in PBEsol": 186, "r²SCAN": 391, "LAK": 440, "HSE06": 2246}, "run_times": ["r²SCAN ground state, with core levels and field gradients, in VASP, 2 runs (162 to 163 atoms): 605 to 608 s each on 16 vCPUs (AMD EPYC).", "single points with a core hole in r²SCAN, then LAK, then HSE06, in VASP, 2 runs (163 atoms): 3,101 to 3,430 s each on 16 vCPUs (AMD EPYC, Intel Xeon).", "LAK ground state, with core levels and field gradients, in VASP (163 atoms): 807 s on 16 vCPUs (AMD EPYC).", "HSE06 ground state, with core levels and field gradients, in VASP (163 atoms): 3,737 s on 16 vCPUs (AMD EPYC)."]}